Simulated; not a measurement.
{"formula": "V3NiIr2Ga2Al", "space_group": "Amm2", "property": "altermagnetism and spin splitting", "method": {"name": "r²SCAN", "program": "dft", "known_error": "Its classing of a given order agreed with a second analysis for all 137 antiferromagnets in our tests, so it is as sure as the calculated order and structure."}, "notes": ["In the calculated order, spins are opposed in all of the V1–V1 pairs at 2.79 Å and in all of the V2–V2 pairs at 2.79 Å. An element's sites are numbered as they come in the structure. The real crystal's pattern can be another.", "The values leave out spin–orbit coupling.", "The remaining notes are on the crystal's structure and ground state.", "r²SCAN can give a metal moments that are too large, or that the real one lacks, and can choose the wrong order."], "values": {"is_altermagnet": false, "largest_spin_moment_within_a_sphere_μB": 0.87}, "structure": {"cell": {"a": 2.788, "b": 12.332, "c": 7.117}, "sites": [["V", "2a", 0, 0, 0], ["V", "4d", 0, 0.1875, 0.4477], ["Ni", "2a", 0, 0, 0.6346], ["Ir", "4e", 0.5, 0.1633, 0.1337], ["Ga", "4e", 0.5, 0.1412, 0.7699], ["Al", "2b", 0.5, 0, 0.3565]], "relaxed_in": "r²SCAN", "starting_structure": "a calculated one from the Open Quantum Materials Database"}, "ground_state": {"method": "r²SCAN", "program": "dft", "energy_above_hull_meV_per_atom": 102, "magnetic_order": "antiferromagnetic"}, "notes_on_the_results": {"notes": ["It isn't an altermagnet, since a translation takes one spin's atoms to the other's, which makes the two spins' bands the same at every k-point. None of the orders that were searched is one."]}}